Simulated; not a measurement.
{"material": "amorphous Ge₂₄Se₆₀S₁₆", "family": "selector and phase-change alloys", "design": {"base": "Se", "second": "Ge", "second_percent": 24, "third": "S", "third_percent": 16, "fourth": null, "fourth_percent": 0}, "nominal_atomic_percent": {"Ge": 24.0, "S": 16.0, "Se": 60.0}, "method": "One cell of this glass, which learned potentials quenched from the melt and DFT then relaxed. One cell's values scatter about the glass's. The melts were cooled under a load, which was chosen to bring six trial glasses near their measured densities. So fast a quench leaves more disorder than a real glass has, and the composition may really crystallise or unmix. VASP then calculated the cells in r²SCAN+rVV10 at one k-point, without spin. A cell counts as relaxed if no force is over 0.15 eV/Å. A learned potential proposes how the ions follow a strain or a field, and directions in which it slides are pinned. That can leave one cell's modulus a fifth too high. The moduli are Voigt's averages, an upper bound. Neighbours are counted within 0.4 Å of the sum of their covalent radii but not across four-membered rings, and their means are over the atoms. The mean bond length averages each kind of bond's median. The formation energy is from the elements' crystals and molecules, whose runs had their own cutoff and k-meshes, with no correction. The electrons' responses are plain r²SCAN's. The spectrum is of independent electrons on a finer mesh, with the empty bands raised by HSE06's shift. Tauc's line is fitted where α is 100,000 to 400,000 per cm. The index is at 1550 nm, from that spectrum alone. The index leaves out the defects' absorption, below the Tauc gap or under 0.25 eV in r²SCAN. A nearly gapless cell's index can be a fifth from the others'.", "check_against_measurements": {"summary": "Against measurements on chalcogenide films and glasses, this method's mean error, and its root-mean-square error in a change, were: density 3% low and 4% (32 cases, and 1 with no value); Young's modulus 14% low and 20% (32 cases); index 7% high and 11% (18 cases); dielectric constant κ 4% high and 24% (8 cases, and 2 with no value); Tauc gap 22% low and 29% (27 cases). Over amorphous materials of all sorts, they were 1% high and 2% for 50 bond lengths, and 1% high and 13% for 53 coordination numbers. Between like materials the Tauc gap did no better than predicting no change. There were too few cases to judge dielectric constant κ. No formation energy or thermal conductivity was compared.", "properties": {"density": {"bar": "met", "least_change_taken_as_resolved": "10%"}, "Young's modulus": {"bar": "missed, with an error in a change of 20%, against a bar of 13% and 44% for predicting no change", "least_change_taken_as_resolved": "22%"}, "refractive index": {"bar": "missed, with an error in a change of 11%, against a bar of 3.5% and 22% for predicting no change", "least_change_taken_as_resolved": "13%"}, "mean bond length": {"bar": "missed, with an error in a change of 2.7% among films, against a bar of 2% and 22% for predicting no change", "least_change_taken_as_resolved": "4%"}, "mean coordination number": {"bar": "missed, with an error in a change of 13% (15% among films), against a bar of 10% and 69% for predicting no change", "least_change_taken_as_resolved": "17%"}}, "failed": {"Tauc gap, between like materials": "an error in a change of 29%, against a bar of 9% and 24% for predicting no change"}}, "atoms_in_the_cell": {"Ge": 24, "S": 16, "Se": 60}, "density_g_per_cm3": 3.873, "youngs_modulus_gpa": 14.421, "mean_coordination": 2.48, "mean_bond_length_angstrom": 2.341, "formation_energy_ev_per_atom": -0.16, "static_dielectric_constant": 7.152, "refractive_index": 2.353, "tauc_gap_ev": 1.961, "bulk_modulus_gpa": 9.76, "shear_modulus_gpa": 5.751, "electronic_dielectric_constant": 5.573, "hse06_gap_between_levels_at_gamma_ev": 2.234, "failures": [], "structure_from_the_learned_potential": {"cubic_cell_side_angstrom": 14.433, "positions_angstrom": {"Ge": [[12.273, 0.116, 1.011], [13.828, 6.864, 8.485], [4.231, 13.965, 1.613], [6.199, 4.873, 11.902], [1.084, 3.833, 8.105], [12.399, 14.222, 3.97], [11.4, 8.121, 10.764], [7.55, 9.979, 7.978], [11.333, 13.934, 11.859], [4.777, 12.06, 12.154], [3.029, 8.461, 3.355], [11.642, 8.243, 13.705], [6.598, 3.811, 0.284], [14.296, 3.123, 14.366], [5.959, 4.479, 9.072], [1.43, 9.568, 7.133], [1.426, 6.285, 5.7], [7.367, 4.308, 5.991], [7.809, 9.955, 4.399], [8.829, 3.682, 3.129], [9.629, 9.613, 1.407], [6.707, 11.943, 0.695], [1.992, 5.086, 0.979], [4.037, 10.621, 9.255]], "S": [[11.526, 1.438, 2.667], [7.808, 13.193, 2.148], [2.651, 11.353, 7.656], [7.224, 5.021, 3.889], [12.809, 12.787, 2.312], [7.734, 5.145, 10.273], [3.663, 8.268, 1.207], [5.733, 5.378, 7.056], [8.713, 3.425, 0.932], [5.076, 12.446, 9.962], [1.465, 6.86, 3.55], [8.537, 9.674, 9.945], [1.034, 5.658, 9.403], [9.671, 10.693, 3.343], [13.183, 8.459, 12.115], [11.373, 10.261, 0.203]], "Se": [[10.876, 13.137, 5.478], [13.184, 2.708, 5.546], [14.371, 4.342, 1.95], [14.331, 0.754, 0.061], [3.772, 4.83, 2.576], [11.902, 6.771, 1.1], [2.221, 4.096, 6.022], [6.572, 13.205, 13.137], [14.292, 0.679, 5.053], [2.655, 12.906, 12.916], [8.828, 1.605, 4.351], [4.777, 9.688, 12.386], [5.806, 2.073, 8.999], [4.534, 11.623, 1.591], [3.165, 13.46, 4.978], [9.805, 7.524, 12.387], [0.212, 10.067, 5.157], [11.43, 14.154, 7.475], [13.317, 2.897, 7.852], [10.997, 4.613, 3.625], [8.066, 1.446, 8.783], [2.465, 0.187, 3.047], [14.349, 9.167, 8.94], [2.019, 3.669, 13.511], [1.921, 7.392, 0.201], [6.305, 6.054, 13.931], [9.461, 13.017, 10.69], [6.291, 2.645, 12.688], [6.364, 0.481, 2.267], [13.568, 6.526, 6.175], [7.672, 9.886, 0.073], [10.243, 6.159, 5.197], [3.416, 0.413, 13.944], [2.462, 2.351, 9.391], [10.422, 14.124, 14.049], [4.973, 8.028, 4.676], [2.83, 9.624, 11.057], [11.736, 6.252, 9.371], [4.292, 5.292, 10.543], [1.965, 10.59, 3.701], [2.881, 7.698, 6.924], [7.021, 1.952, 5.81], [13.181, 12.455, 11.846], [9.644, 7.236, 1.636], [5.497, 8.921, 8.503], [3.98, 0.527, 6.543], [11.452, 1.565, 10.64], [6.496, 8.609, 2.923], [8.256, 0.578, 11.009], [8.516, 8.656, 6.267], [7.572, 12.221, 7.212], [9.504, 4.799, 6.953], [2.118, 0.453, 8.117], [12.64, 4.055, 12.969], [10.7, 10.115, 9.613], [6.437, 11.73, 5.223], [4.84, 2.973, 1.671], [13.088, 12.466, 8.06], [14.225, 13.257, 9.885], [13.393, 2.699, 11.179]]}}, "structure_relaxed_by_dft": {"cubic_cell_side_angstrom": 14.421, "positions_angstrom": {"Ge": [[12.274, 0.137, 0.982], [13.77, 6.88, 8.434], [4.217, 13.941, 1.588], [6.193, 4.86, 11.923], [1.043, 3.84, 8.09], [12.348, 14.183, 3.961], [11.351, 8.067, 10.763], [7.543, 9.956, 8.008], [11.267, 14.05, 11.763], [4.758, 12.035, 12.121], [3.101, 8.461, 3.371], [11.632, 8.15, 13.707], [6.629, 3.818, 0.348], [14.394, 3.09, 14.383], [5.923, 4.486, 9.069], [1.404, 9.562, 7.109], [1.451, 6.294, 5.702], [7.31, 4.262, 5.988], [7.849, 10.006, 4.429], [8.886, 3.772, 3.155], [9.634, 9.583, 1.406], [6.683, 11.896, 0.667], [2.091, 5.096, 1.019], [4.0, 10.622, 9.223]], "S": [[11.579, 1.472, 2.662], [7.798, 13.127, 2.134], [2.597, 11.363, 7.636], [7.334, 5.165, 3.933], [12.74, 12.76, 2.28], [7.723, 5.096, 10.27], [3.76, 8.24, 1.219], [5.714, 5.408, 7.054], [8.779, 3.521, 0.943], [5.048, 12.454, 9.919], [1.506, 6.886, 3.543], [8.502, 9.608, 9.988], [0.974, 5.676, 9.388], [9.721, 10.682, 3.335], [13.161, 8.377, 12.085], [11.367, 10.206, 0.176]], "Se": [[10.709, 13.221, 5.433], [13.223, 2.636, 5.492], [0.029, 4.345, 1.974], [14.406, 0.727, 0.13], [3.853, 4.883, 2.634], [11.853, 6.69, 1.147], [2.211, 4.088, 6.013], [6.608, 13.129, 13.072], [14.252, 0.532, 5.133], [2.64, 12.89, 12.872], [8.834, 1.692, 4.354], [4.736, 9.663, 12.36], [5.717, 2.082, 8.977], [4.474, 11.593, 1.514], [3.231, 13.468, 4.971], [9.769, 7.434, 12.404], [0.233, 10.0, 5.09], [11.303, 14.204, 7.437], [13.279, 2.877, 7.803], [11.069, 4.621, 3.763], [7.94, 1.424, 8.578], [2.462, 0.191, 3.035], [14.283, 9.182, 8.899], [2.153, 3.647, 13.561], [2.008, 7.385, 0.221], [6.225, 6.046, 13.967], [9.424, 13.021, 10.64], [6.34, 2.639, 12.738], [6.364, 0.432, 2.26], [13.561, 6.5, 6.119], [7.638, 9.809, 0.108], [10.282, 5.979, 5.485], [3.444, 0.4, 13.889], [2.401, 2.362, 9.406], [10.423, 14.165, 13.991], [5.023, 8.038, 4.718], [2.785, 9.63, 11.029], [11.64, 6.279, 9.243], [4.278, 5.308, 10.57], [2.054, 10.594, 3.753], [2.876, 7.694, 6.968], [6.833, 1.968, 5.556], [13.155, 12.631, 11.763], [9.582, 7.198, 1.578], [5.473, 8.917, 8.501], [4.055, 0.539, 6.542], [11.317, 1.737, 10.63], [6.522, 8.676, 2.948], [8.217, 0.617, 10.836], [8.546, 8.675, 6.278], [7.61, 12.215, 7.299], [9.438, 4.463, 7.057], [2.156, 0.489, 8.057], [12.752, 4.025, 12.967], [10.654, 10.113, 9.706], [6.514, 11.808, 5.266], [4.94, 2.994, 1.818], [12.831, 12.417, 8.036], [14.155, 13.264, 9.717], [13.401, 2.638, 11.162]]}}, "run_times": ["melt and quench on a learned NEP in LAMMPS, and an anneal on PET-MAD-S 1.6, 6 runs (100 atoms): 1,118 to 1,384 s each on 4 vCPUs (AMD EPYC).", "r²SCAN+rVV10 relaxation in VASP, 6 runs (100 atoms): 465 to 2,096 s each on 16 vCPUs (AMD EPYC).", "r²SCAN response to a field in VASP, 4 runs (100 atoms): 1,029 to 2,728 s each on 16 vCPUs (AMD EPYC, Intel Xeon).", "r²SCAN+rVV10 force constants in VASP, 3 runs (100 atoms): 573 to 852 s each on 16 vCPUs (AMD EPYC).", "r²SCAN+rVV10 elastic constants in VASP, 6 runs (100 atoms): 1,197 to 1,751 s each on 16 vCPUs (AMD EPYC).", "HSE06 levels in VASP, 4 runs (100 atoms): 177 to 273 s each on 16 vCPUs (AMD EPYC).", "r²SCAN optical spectrum in VASP, 4 runs (100 atoms): 732 to 993 s each on 16 vCPUs (AMD EPYC)."]}